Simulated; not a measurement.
{"formula": "Ca3(PO4)2", "space_group": "R-3m", "property": "spin–orbit splittings at the band edges", "method": {"name": "r²SCAN with spin–orbit coupling", "program": "dft", "known_error": "In our tests on 11 semiconductors with no atom heavier than tellurium, r²SCAN's split-off energies were typically 5% under the measured ones (in Carrier and Wei, arXiv:cond-mat/0403409), while its gaps are usually too narrow, and its spin splittings have had only one test against measurement (Sakano et al., arXiv:1205.3005)."}, "notes": ["The bands, and so the gap, were made self-consistent with spin–orbit coupling, with no atom moved.", "The crystal has an inversion, which with time reversal keeps every level twofold, so no band's spins are split.", "Coordinates of k are in the reciprocal axes of the conventional cell.", "The remaining notes are on the crystal's structure and ground state.", "The measured crystal that matches it was made under high pressure, and may be only metastable at normal pressure.", "A real form can lie above another if it is made at high pressure or temperature. DFT can also misrank two forms, as r²SCAN puts rutile above anatase, and hcp Co above bcc.", "The gap in r²SCAN is typically 20 to 30% too narrow, by our tests."], "values": {"r²SCAN_gap_without_the_coupling_eV": 6.3, "r²SCAN_gap_with_the_coupling_eV": 6.29, "valence_top_at": "zone-boundary point k = (0, 0, 1.5)", "conduction_bottom_at": "zone-boundary point k = (0, 0, 1.5)", "valence_spin_splitting_meV": 0, "valence_spin_splitting_coefficient_α_eV_Å": 0, "conduction_spin_splitting_meV": 0, "conduction_spin_splitting_coefficient_α_eV_Å": 0}, "structure": {"cell": {"a": 5.244, "c": 18.64}, "sites": [["Ca", "3a", 0, 0, 0], ["Ca", "6c", 0, 0, 0.2032], ["P", "6c", 0, 0, 0.4051], ["O", "6c", 0, 0, 0.3233], ["O", "18h", 0.1603, 0.8397, 0.567]], "relaxed_in": "r²SCAN", "starting_structure": "a measured one from the Crystallography Open Database"}, "ground_state": {"method": "r²SCAN", "program": "dft", "energy_above_hull_meV_per_atom": 15, "magnetic_order": "none"}, "notes_on_the_results": {"notes": ["Without the coupling, neither edge is a threefold level that lies clear of the other bands, so no split-off energy is given.", "The remaining notes are on the crystal's structure and ground state.", "The crystal lies 15 meV per atom above another structure of this formula, one from the Materials Project in space group R3."]}, "run_times": {"this_property": ["r²SCAN+SOC single point with band energies (13 atoms, 108 k-points, with a search for the band edges): 23 s on 16 vCPUs (AMD EPYC)."]}}